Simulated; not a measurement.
{"formula": "PrHg", "space_group": "Pm-3m", "property": "orbital make-up of the electronic states", "method": {"name": "r²SCAN, with Löwdin's projections of the states", "program": "our DFT code", "known_error": "In our tests on 61 crystals, our DFT code and VASP agreed within 0.05 eV on a centre and 1 point on a share nine times in ten, but another choice of orbitals often changes a share by 10 to 60% of itself, and typically moves a centre by 0.1 eV, or by 0.3 for an early metal's d and 0.7 for a metal's p."}, "notes": ["Our DFT code projects the states on free atoms' orbitals, made orthogonal by Löwdin's method, and our own script averages over energy, so counts and shares are approximate.", "A shell's centre is the mean energy of the middle 80% of its filled states, over all its element's atoms, and its marks are the means around their 10% and 90% points. Its count includes its share of the bonds, so a formally empty shell has one too.", "Energies are from the Fermi level, and states are counted down to −17 eV. A shell may have gaps between its marks, so its centre is a mean and needn't be a level. Weight in a distant band can pull a mark far out, and the centre too.", "Densities of states are of both spins, and are converged to about 5%, except beside narrow peaks and in dips. Those at the Fermi level are averaged over about 0.1 eV, so beside a steep edge they take in its tail.", "The rest of the states lies in shells that aren't named, such as most elements' outer s, or in no orbital, as between the atoms. Most metals' empty p shells aren't projected on, so their neighbours' counts and shares take in part of that weight.", "The d shell of Pr is wide enough to take in part of the neighbours' states, so its weight in the filled states and at the Fermi level can be too high.", "These states are calculated without spin–orbit coupling, which would split Hg 5d.", "The remaining notes are on the crystal's structure and ground state.", "Pr is calculated as trivalent, with its 4f electrons held in the core, so their moment and levels are left out. Its PAW file is pslibrary's, regenerated with an added f projector that was set by agreement with VASP.", "The ground state's values with spin–orbit coupling are our DFT code's without it, plus the changes that VASP finds in r²SCAN, since our DFT code can't add it with our PAW files that hold 4f electrons in the core.", "r²SCAN can give a metal moments that are too large, or that the real one lacks, and can choose the wrong order."], "values": {"filled_shells": {"Pr 5d": {"electrons_per_atom": 2.5, "centre_eV": -1.61, "lower_mark_eV": -5.9, "upper_mark_eV": -0.1}, "Hg 5d": {"electrons_per_atom": 9.9, "centre_eV": -7.61, "lower_mark_eV": -7.8, "upper_mark_eV": -7.3}}, "states_at_the_fermi_level_per_eV_per_atom": 1.01, "mean_states_per_eV_per_atom_in_ranges_from_the_fermi_level": {"−1.5 to 0 eV": 0.81, "−0.3 to 0 eV": 1.06, "0 to 0.3 eV": 0.77, "0 to 1.5 eV": 0.85}, "shares_at_the_fermi_level_percent": {"Pr 5d": 76, "Hg 5d": 2, "the rest": 22}, "states_at_the_fermi_level_per_eV_per_atom_of_its_element": {"Pr 5d": 1.54, "Hg 5d": 0.034}}, "structure": {"cell": {"a": 3.843}, "sites": [["Pr", "1a", 0, 0, 0], ["Hg", "1b", 0.5, 0.5, 0.5]], "relaxed_in": "r²SCAN", "starting_structure": "a measured one from the Crystallography Open Database"}, "ground_state": {"method": "r²SCAN", "program": "our DFT code", "energy_above_hull_meV_per_atom": 0, "magnetic_order_without_4f_moments": "ferromagnetic"}, "notes_on_the_results": {"notes": ["Within 1.5 eV of the Fermi level the density of states, per eV and atom and averaged over about 0.1 eV, is highest (1.31) at the upper end of that range. Within 1.5 eV of the Fermi level it is lowest (0.59) at the lower end of that range."]}, "run_times": {"this_property": ["Our DFT code, r²SCAN single point with density of states (2 atoms, 9×9×9 k-mesh, 17×17×17 k-mesh for the density of states, spin-polarised): 12 s on 4 vCPUs (AMD EPYC)."]}}